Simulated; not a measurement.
{"formula": "Nb4VGe3", "space_group": "I4/mcm", "property": "phonon-limited electrical resistivity", "method": {"name": "An attempt at harmonic phonons and their coupling to each spin's electrons by linear response in PBEsol, without spin–orbit coupling", "program": "dft", "known_error": "It leaves out magnons and disorder of the spins, and in our tests it gave 0.24 to 0.79 times the measured resistivities of seven magnets that are ordered at 300 K, and Fe's current a polarisation of 21%, against 77% measured in a film (arXiv:2412.20531)."}, "notes": ["It's in PBEsol since we don't run r²SCAN's linear response on magnets."], "caution": "The crystal's structure or ground state is in some doubt; see the notes after the results.", "structure": {"cell": {"a": 10.116, "c": 5.017}, "sites": [["Nb", "16k", 0.079, 0.2224, 0], ["V", "4b", 0, 0.5, 0.25], ["Ge", "4a", 0, 0, 0.25], ["Ge", "8h", 0.1582, 0.6582, 0]], "relaxed_in": "r²SCAN", "starting_structure": "a calculated one, made by putting other elements into a structure from the Materials Project or the Crystallography Open Database and relaxing it with the learned potential PET-OMat"}, "values": {"resistivity_300K_microohm_cm": null}, "ground_state": {"method": "r²SCAN", "program": "dft", "energy_above_hull_meV_per_atom": 0, "magnetic_order": "antiferromagnetic"}, "notes_on_the_results": {"notes": ["No value is given. PBEsol loses its moments, so the response would be of another state than the ground state's. Either state may be the real one.", "The remaining notes are on the crystal's structure and ground state.", "Only some starts reach its moments, and DFT often gives such a metal moments that the real one lacks, so this one's may not be real."]}, "run_times": {"this_property": ["PBEsol single point, 2 runs (16 atoms): 17 s (45 k-points, spin-polarised) and 27 s (360 k-points) on 4 vCPUs (Intel Xeon).", "PBEsol single point (16 atoms, 360 k-points, spin-polarised): 18 s on 16 vCPUs (Intel Xeon).", "PBEsol relaxation (16 atoms, 160 k-points, 5 steps): 17 s on 16 vCPUs (Intel Xeon).", "Together these used 12 vCPU-minutes."]}}